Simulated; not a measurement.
{"formula": "Li7MoO6", "space_group": "P1", "property": "magnetic ground state among collinear orders", "method": {"name": "r²SCAN+U (U = 2.7 eV on Mo)", "program": "dft", "known_error": "On oxides and halides with a U in our tests, it told rightly whether a magnet has a net moment or is an antiferromagnet in 158 of 184, missed measured ordered moments by 0.3 μB on average, and gave an order to 10 of 11 that really have none. Its competing phases and elements may have used any of our builds. Put on one zero, their energies agreed within 0.13 meV per atom in nine of ten, but about one magnetic run in fifty ended in another state."}, "notes": ["The moments are spins alone, and a site's is that within a sphere whose radius is about 0.4 of its atom's shortest bond. That holds only a third to three quarters of a 4d or 5d ion's spin.", "A label such as O1 counts that element's sites, in the structure's order.", "The gap in r²SCAN+U may be too narrow, but a U on Mo or W can also open a gap in a crystal that is really a metal.", "A U can give moments to a compound with one d electron that really has none, as it does the metal SrVO₃, and VO₂, whose ions really pair.", "With a U, an order of the d orbitals can distort a crystal far more than it really does."], "caution": "Some of these results are doubtful; see the notes after them.", "values": {"magnetic_order": "ferromagnetic", "kind_of_order_is_decided_in_this_method": false, "net_moment_μB_per_formula_unit": 1.0, "magnetisation_T": 0.092, "site_moments_μB": {"Mo": 0.52, "O1": 0.04}, "list_of_orders": [{"order": "parallel spins", "energy_meV_per_magnetic_atom": 0}, {"order": "spins opposed in none of the Mo–Mo pairs at 5.43 Å, none at 5.53 Å and all at 5.72 Å", "energy_meV_per_magnetic_atom": 0.1}, {"order": "spins opposed in all of the Mo–Mo pairs at 5.43 Å, all at 5.53 Å and all at 5.72 Å", "energy_meV_per_magnetic_atom": 0.3}, {"order": "spins opposed in all of the Mo–Mo pairs at 5.43 Å, all at 5.53 Å and none at 5.72 Å", "energy_meV_per_magnetic_atom": 0.3}]}, "structure": {"cell": {"a": 5.426, "b": 5.534, "c": 5.716, "alpha": 91.43, "beta": 117.28, "gamma": 119}, "sites": [["Li", "1a", 0, 0, 0], ["Li", "1a", 0.061, 0.143, 0.6123], ["Li", "1a", 0.1238, 0.4061, 0.3043], ["Li", "1a", 0.4508, 0.9329, 0.6353], ["Li", "1a", 0.572, 0.1555, 0.3019], ["Li", "1a", 0.6797, 0.5278, 0.616], ["Li", "1a", 0.8679, 0.7172, 0.3057], ["Mo", "1a", 0.287, 0.6381, 0.9591], ["O", "1a", 0.1146, 0.8514, 0.7192], ["O", "1a", 0.1865, 0.7603, 0.2076], ["O", "1a", 0.4137, 0.5701, 0.7156], ["O", "1a", 0.4219, 0.4116, 0.204], ["O", "1a", 0.7738, 0.0072, 0.2029], ["O", "1a", 0.8411, 0.2721, 0.7153]], "relaxed_in": "r²SCAN+U (U = 2.7 eV on Mo)", "starting_structure": "a calculated one from the Alexandria database"}, "ground_state": {"method": "r²SCAN+U", "program": "dft", "energy_above_hull_meV_per_atom": 43}, "notes_on_the_results": {"notes": ["By their coarse meshes of k-points, the list's energies can be several meV off.", "The lowest orders that were compared lie within 1 meV per magnetic atom of each other, so in this method the crystal would order only below about 10 K, if at all, unless other pairs of spins couple more strongly.", "The crystal's relaxation began in space group R3 with 14 atoms in the primitive cell, and didn't keep that symmetry.", "The magnetic order is undecided, since the lowest states are too close to rank with confidence. One of them has opposed spins and no net moment, and the values are for another.", "This is the lowest state found from nine collinear starts. The list's distances and energies, per Mo, are from rougher runs with fewer k-points, on the structure relaxed from parallel spins. With the full k-points, and relaxed only where that promised a gain, the best other state lies 0.1 meV per Mo higher. The gap depends on the order: in r²SCAN+U and on the same k-points, another state, with opposed spins and no net moment, has a gap that is 0.14 eV wider. The list leaves out further states, from +0.6 up.", "The electrons with a U may settle in several states, and this is the lowest that a search found in this cell. The orbitals with a U have less symmetry than the starting structure, and the atoms were free to follow. A run that starts from free atoms' orbitals, with high parallel spins, ends instead in a metal. That lies 19 meV per atom above the lowest state that a search of the orbitals finds, with both on a starting guess that a learned potential had relaxed and DFT hadn't."]}}